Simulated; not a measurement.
{"formula": "Ru2MnGe", "space_group": "Fm-3m", "property": "surface energy and work function", "of": {"face": "(1 0 0)", "terminations": ["2 Ru, with MnGe at 1.49 Å beneath it as cut", "MnGe, with 2 Ru at 1.49 Å beneath it as cut"]}, "method": {"name": "r²SCAN on a slab", "program": "dft", "known_error": "In our r²SCAN tests on four faces of Fe and Ni, work functions were 0.25 to 1.0 eV too low, and Fe's mean surface energy matched measurement; other magnets' are untested."}, "notes": ["Those differ slightly, which adds to the error of any difference between the runs, and can by itself fail a check.", "The slab was started in the crystal's magnetic order, and no other was tried at the face.", "The surface stress is rough: in our test on one face of a metal, it went from 0.8 to 1.9 N/m with the mesh and the thickness.", "The moments are sizes, for each element's outermost atoms, however deep those lie. Each is within a sphere whose radius is about 0.4 of its atom's shortest bond, so a change in that bond at the face changes the value by that alone.", "The cut breaks 22.4 Ru–Ge (2.58 to 2.60 Å), 22.4 Ru–Mn (2.58 to 2.59 Å), 11.2 Mn–Ge (2.99 Å) and 11.2 Ru–Ru (2.97 to 3.00 Å) bonds per nm², for the two new faces together.", "The slab's two sides differ, so its energy and stress are their means, and any pair of numbers is in the order of the terminations.", "The slab is bare and stoichiometric. A learned potential (PET-OMat) chose its cut and starting positions, from which r²SCAN relaxed it, with its middle held. A reconstruction may have been missed, and no other thickness was tried.", "The remaining notes are on the crystal's structure and ground state.", "r²SCAN can give a metal moments that are too large, or that the real one lacks, and can choose the wrong order."], "caution": "The crystal's structure or ground state is in some doubt; see the notes after the results.", "structure": {"cell": {"a": 5.971}, "sites": [["Ru", "8c", 0.25, 0.25, 0.25], ["Mn", "4a", 0, 0, 0], ["Ge", "4b", 0.5, 0.5, 0.5]], "relaxed_in": "r²SCAN", "starting_structure": "a calculated one from the Materials Cloud three-dimensional crystals database, as copied in the data set Massive Atomic Diversity", "slab": {"atoms": 32, "thickness_A": 11.9, "surface_cell": {"a": 4.22, "b": 8.45, "gamma": 90.0}}}, "values": {"mean_surface_energy_J_per_m2": 2.59, "work_function_eV": [4.15, 3.3], "mean_tensile_surface_stress_averaged_over_directions_N_per_m": 1.9, "outer_atoms_move_out_from_slab_middle_A": [{"Ru": -0.17}, {"Ge": -0.11, "Mn": 0.07}], "moment_within_spheres_of_topmost_atoms_μB": [{"Mn": 2.97}, {"Mn": 4.05}], "their_moment_within_spheres_in_the_crystal_μB": [{"Mn": 3.37}, {"Mn": 3.37}]}, "ground_state": {"method": "r²SCAN", "program": "dft", "energy_above_hull_meV_per_atom": 0, "magnetic_order": "antiferromagnetic"}, "notes_on_the_results": {"notes": ["The remaining notes are on the crystal's structure and ground state.", "In its magnetic order, a distortion shifts atoms by up to 0.01 Å, which is averaged out in the structure that is given."]}, "run_times": {"this_property": ["The learned potential PET-OMat, first guess at the structure, which DFT may not use (8 atoms): 9 s on 4 vCPUs (Intel Xeon).", "The learned potential PET-OMat, screening and relaxations of candidate slabs, 3 runs (at most 96 atoms): from 22 s (1 face) to 65 s (7 faces) on 16 vCPUs, summing to 1.8 min.", "r²SCAN relaxation in a fixed cell, 4 runs (spin-polarised, cell with vacuum): from 32 s (16 atoms, 81 k-points, 5 steps) to 3.0 min (32 atoms, 45 k-points, 6 steps) on 16 vCPUs (AMD EPYC), summing to 6.0 min.", "r²SCAN single point, 7 runs (spin-polarised): from 23 s (8 atoms, 1,690 k-points) to 2.4 min (32 atoms, 104 k-points, cell with vacuum) on 16 vCPUs (AMD EPYC), summing to 11 min.", "r²SCAN single point, 2 runs (spin-polarised, cell with vacuum): 61 s (16 atoms, 169 k-points) and 8.4 min (32 atoms, 104 k-points) on 16 vCPUs (AMD EPYC).", "r²SCAN relaxation in a fixed cell (32 atoms, 45 k-points, spin-polarised, cell with vacuum, 4 steps): 11 min on 16 vCPUs (AMD EPYC).", "Together these used 10 vCPU-hours.", "These runs were for 5 cuts of its faces together."]}}